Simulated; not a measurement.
{"material": "P-31c Ti₃O(10-10) on Immm Nb₃B₄(001)", "family": "joints between two conductors", "design": {"substrate": "Nb3B4", "film": "Ti3O", "fit": 1}, "method": "One abrupt interface between two stoichiometric slabs in vacuum, at 0 K, with the film strained to the substrate. Indices are on the axes of each space group's standard setting. Each crystal was relaxed beforehand in r²SCAN+rVV10 in VASP. The learned potential PET-MAD ranked its faces and endings, and with D3 chose the arrangement, and but for magnetic metals and some other magnets set the film's thinning and inner displacements and each slab's far face, which DFT holds as they are. r²SCAN+rVV10 in our DFT code (PAW, 480 eV, dipole correction) relaxed up to 6 Å on each side of the interface, and the same atoms of each slab alone, for up to three pairs of endings. The values are those of the pair with the highest work of separation less the cost of its two cuts, which is the potential's less what the bare slabs gain in DFT.", "check_against_measurements": {"summary": "The works were compared with published values for 30 pairs. The 6 pairs of solid elements, whose values rest on estimated surface energies, were 0.27 J/m² off (root mean square), but the 24 of a metal on a carbide, nitride or boride, mostly measured as liquid drops and then raised by 28% (the median by which the solid metals' calculated surface energies exceed their liquids' measured surface tensions), were 1.3 J/m² too high on average, and their differences hardly beat predicting none (1.15 against 1.26 J/m²). The work functions of 41 faces, nearly all of elements, were 0.31 eV off, and 0.11 eV too low on average. Works between other compounds, and the distance, are unchecked. About a fifth of the library was added after this comparison: most of its magnets, ordered alloys and semimetals, every crystal of over 24 atoms, and those with Pr, Nd or a noble gas.", "properties": {"work of separation": {"bar": "missed, with an error in a change of 1.18 J/m², against a bar of 0.45 and 1.44 for predicting no change", "least_change_taken_as_resolved": "1.45 J/m²"}, "contact potential": {"bar": "missed, with an error in a change of 0.41 eV, against a bar of 0.30 and 0.82 for predicting no change", "least_change_taken_as_resolved": "0.45 eV"}}}, "warnings": ["Nothing tests how far the two crystals would react in time, or whether this interface could be grown. Other faces, endings or oxygen contents can give very different values."], "substrate": {"formula": "Nb3B4", "space_group": "Immm", "lattice_lengths_A": [3.141, 3.298, 14.069], "face": "(001)", "cells_in_the_ending": 1, "outer_planes_before_relaxing": "Nb, B at 0.7 Å, B at 1.7 Å, Nb at 2.6 Å", "on_the_relaxed_bare_face": "each element's outermost atom lies at a depth of 0.0 Å for Nb and 0.7 Å for B", "bare_work_function_eV": 4.08}, "film": {"formula": "Ti3O", "space_group": "P-31c", "lattice_lengths_A": [5.127, 5.127, 9.462], "face": "(10-10)", "cells_in_the_ending": 1, "outer_planes_before_relaxing": "Ti₄O, Ti₄O₂ at 1.5 Å, Ti₄O at 3.0 Å", "on_the_relaxed_bare_face": "each element's outermost atom lies at a depth of 0.0 Å for O and 0.0 Å for Ti", "note": "The lattice lengths are the unstrained crystal's, and the bare levels the strained film's.", "bare_work_function_eV": 3.18}, "fit": "2 cells of Ti₃O(10-10) on 9 of Nb₃B₄(001), with [0001] along [100], in 93.2 Å² and 222 atoms; the film is strained by −0.4% and −3.5% in the plane and +2.2% along its normal", "values": {"work_of_separation_J_per_m2": 3.88, "shortest_distance_across_A": 2.15, "contact_potential_eV": -0.9}, "standard_errors": {}, "definitions": {"work_of_separation_J_per_m2": "The energy to part the interface into two relaxed slabs, with the film still strained.", "shortest_distance_across_A": "The shortest distance between an atom of the substrate and one of the film.", "contact_potential_eV": "The film's work function less the substrate's, on the bare faces that join."}, "search": ["the learned potential PET-MAD, with D3's dispersion, relaxed 32 placings, and has a work of separation of 4.10 J/m² for this one", "Nb₃B₄ ends, before relaxing and in one cell of its face, in Nb, B at 0.7 Å, B at 1.7 Å, Nb at 2.6 Å", "Ti₃O ends, before relaxing and in one cell of its face, in Ti₄O, Ti₄O₂ at 1.5 Å, Ti₄O at 3.0 Å"], "other_endings": [], "bonding": "shortest distance across 2.15 Å (O–Nb, the film's atom first); contacts within 1.17 times their covalent radii and 0.7 Å of both atoms' shortest: O–Nb 2.1 per nm² at 2.15–2.18 Å, Ti–Nb 20.4 per nm² at 2.53–3.22 Å, Ti–B 6.4 per nm² at 2.54–2.75 Å", "structure": {"cell_A": [[9.423, 0.0, 0.0], [0.0, 9.895, 0.0], [0.0, 0.0, 40.32]], "symbols": "Nb B B Nb B B Nb Nb B B Nb B B Nb Nb B B Nb B B Nb Nb B B Nb B B Nb Nb B B Nb B B Nb Nb B B Nb B B Nb Nb B B Nb B B Nb Nb B B Nb B B Nb Nb B B Nb B B Nb Nb B B Nb B B Nb Nb B B Nb B B Nb Nb B B Nb B B Nb Nb B B Nb B B Nb Nb B B Nb B B Nb Nb B B Nb B B Nb Nb B B Nb B B Nb Nb B B Nb B B Nb Nb B B Nb B B Nb Ti Ti O Ti Ti Ti Ti O O Ti Ti Ti Ti O Ti Ti Ti Ti O Ti Ti Ti Ti O O Ti Ti Ti Ti O Ti Ti Ti Ti O Ti Ti Ti Ti O O Ti Ti Ti Ti O Ti Ti Ti Ti O Ti Ti Ti Ti O O Ti Ti Ti Ti O Ti Ti Ti Ti O Ti Ti Ti Ti O O Ti Ti Ti Ti O Ti Ti Ti Ti O Ti Ti Ti Ti O O Ti Ti Ti Ti O Ti Ti", "substrate_atoms": 126, "positions_from_the_learned_potential_A": [[9.42, 1.65, 7.14], [1.57, 3.29, 7.85], [9.42, 3.3, 8.79], [1.57, 1.65, 9.69], [3.14, 3.3, 10.59], [1.57, 0.0, 11.54], [3.14, 1.65, 12.27], [1.57, 3.3, 14.1], [9.42, 1.65, 14.85], [1.56, 1.65, 15.8], [9.42, 9.89, 16.72], [1.57, 1.62, 17.63], [3.17, 1.63, 18.56], [1.6, 0.01, 19.32], [9.42, 4.95, 7.14], [1.57, 6.59, 7.85], [9.42, 6.59, 8.79], [1.57, 4.95, 9.69], [3.14, 6.6, 10.59], [1.57, 3.3, 11.54], [3.14, 4.95, 12.27], [1.57, 6.6, 14.1], [9.42, 4.94, 14.84], [1.56, 4.94, 15.79], [9.41, 3.29, 16.72], [1.57, 4.96, 17.59], [3.15, 4.95, 18.53], [1.57, 3.3, 19.25], [9.42, 8.24, 7.14], [1.57, 9.89, 7.85], [9.42, 9.89, 8.79], [1.57, 8.24, 9.69], [3.14, 9.89, 10.59], [1.57, 6.6, 11.54], [3.14, 8.25, 12.27], [1.57, 9.89, 14.1], [9.42, 8.25, 14.84], [1.57, 8.25, 15.77], [9.42, 6.6, 16.7], [1.58, 8.27, 17.56], [3.15, 8.27, 18.41], [1.63, 6.61, 19.23], [3.14, 1.65, 7.14], [4.71, 3.29, 7.85], [3.14, 3.3, 8.79], [4.71, 1.65, 9.69], [6.28, 3.3, 10.59], [4.71, 0.0, 11.54], [6.28, 1.65, 12.27], [4.71, 3.3, 14.1], [3.14, 1.65, 14.84], [4.72, 1.65, 15.79], [3.15, 0.02, 16.68], [4.72, 1.66, 17.62], [6.27, 1.67, 18.55], [4.78, 9.86, 19.27], [3.14, 4.95, 7.14], [4.71, 6.59, 7.85], [3.14, 6.59, 8.79], [4.71, 4.95, 9.69], [6.28, 6.6, 10.59], [4.71, 3.3, 11.54], [6.28, 4.95, 12.27], [4.71, 6.6, 14.1], [3.14, 4.94, 14.83], [4.71, 4.94, 15.77], [3.14, 3.29, 16.69], [4.71, 4.92, 17.55], [6.28, 4.94, 18.44], [4.66, 3.35, 19.33], [3.14, 8.24, 7.14], [4.71, 9.89, 7.85], [3.14, 9.89, 8.79], [4.71, 8.24, 9.69], [6.28, 9.89, 10.59], [4.71, 6.6, 11.54], [6.28, 8.25, 12.27], [4.71, 9.89, 14.1], [3.14, 8.25, 14.83], [4.72, 8.25, 15.76], [3.14, 6.59, 16.65], [4.71, 8.27, 17.53], [6.29, 8.23, 18.54], [4.72, 6.6, 19.1], [6.28, 1.65, 7.14], [7.85, 3.29, 7.85], [6.28, 3.3, 8.79], [7.85, 1.65, 9.69], [9.42, 3.3, 10.59], [7.85, 0.0, 11.54], [9.42, 1.65, 12.27], [7.85, 3.3, 14.1], [6.29, 1.65, 14.84], [7.85, 1.65, 15.8], [6.29, 0.0, 16.69], [7.84, 1.63, 17.64], [9.4, 1.62, 18.58], [7.79, 9.83, 19.39], [6.28, 4.95, 7.14], [7.85, 6.59, 7.85], [6.28, 6.59, 8.79], [7.85, 4.95, 9.69], [9.42, 6.6, 10.59], [7.85, 3.3, 11.54], [9.42, 4.95, 12.27], [7.85, 6.6, 14.1], [6.28, 4.94, 14.83], [7.86, 4.94, 15.78], [6.28, 3.28, 16.69], [7.85, 4.95, 17.58], [9.42, 4.97, 18.55], [7.87, 3.33, 19.31], [6.28, 8.24, 7.14], [7.85, 9.89, 7.85], [6.28, 9.89, 8.79], [7.85, 8.24, 9.69], [9.42, 9.89, 10.59], [7.85, 6.6, 11.54], [9.42, 8.25, 12.27], [7.85, 9.89, 14.1], [6.29, 8.25, 14.83], [7.86, 8.25, 15.79], [6.3, 6.6, 16.66], [7.87, 8.24, 17.61], [0.02, 8.25, 18.55], [7.82, 6.6, 19.3], [3.76, 5.77, 33.16], [6.01, 2.84, 33.16], [0.17, 4.31, 33.18], [1.38, 2.79, 33.15], [8.38, 5.83, 33.14], [1.46, 5.2, 31.84], [8.31, 3.41, 31.84], [4.88, 6.78, 31.78], [0.17, 6.78, 31.78], [3.62, 3.44, 31.67], [6.15, 5.16, 31.68], [3.63, 5.93, 30.27], [6.14, 2.68, 30.27], [4.89, 4.3, 30.2], [1.37, 2.71, 30.23], [8.4, 5.89, 30.23], [3.65, 3.44, 28.73], [6.12, 5.16, 28.74], [0.18, 1.83, 28.75], [1.45, 5.16, 28.69], [8.33, 3.45, 28.69], [1.43, 2.69, 27.29], [8.35, 5.91, 27.29], [4.89, 4.3, 27.25], [0.18, 4.3, 27.23], [3.64, 5.91, 27.19], [6.14, 2.69, 27.19], [3.65, 3.44, 25.8], [6.16, 5.16, 25.72], [4.91, 6.79, 25.71], [1.43, 5.2, 25.79], [8.35, 3.44, 25.78], [3.76, 5.97, 24.19], [6.13, 2.68, 24.26], [0.2, 4.29, 24.36], [1.47, 2.64, 24.4], [8.33, 5.91, 24.14], [1.52, 5.21, 23.02], [8.37, 3.44, 22.87], [4.86, 1.75, 22.71], [0.26, 1.9, 22.92], [3.78, 3.46, 22.88], [6.3, 5.25, 22.31], [3.55, 5.54, 21.14], [6.25, 2.5, 21.32], [4.96, 4.11, 21.35], [1.59, 2.98, 21.73], [9.15, 5.25, 21.11], [3.76, 0.82, 33.16], [6.01, 7.78, 33.16], [0.17, 9.25, 33.18], [1.38, 7.73, 33.15], [8.38, 0.88, 33.14], [1.46, 0.26, 31.84], [8.31, 8.35, 31.84], [4.88, 1.83, 31.78], [0.17, 1.83, 31.78], [3.62, 8.39, 31.67], [6.15, 0.22, 31.68], [3.63, 0.98, 30.27], [6.14, 7.62, 30.27], [4.89, 9.25, 30.2], [1.37, 7.66, 30.23], [8.4, 0.95, 30.23], [3.65, 8.39, 28.73], [6.12, 0.22, 28.74], [0.18, 6.78, 28.75], [1.45, 0.22, 28.69], [8.33, 8.39, 28.69], [1.43, 7.64, 27.29], [8.35, 0.97, 27.29], [4.89, 9.25, 27.25], [0.18, 9.25, 27.23], [3.64, 0.97, 27.19], [6.14, 7.64, 27.19], [3.62, 8.38, 25.76], [6.16, 0.2, 25.78], [4.9, 1.8, 25.73], [1.4, 0.17, 25.76], [8.35, 8.37, 25.7], [3.66, 0.9, 24.24], [6.07, 7.67, 24.12], [0.12, 9.23, 24.23], [1.42, 7.63, 24.18], [8.3, 0.96, 24.14], [1.38, 0.19, 22.83], [8.26, 8.34, 22.64], [4.85, 6.76, 22.55], [0.15, 6.73, 22.71], [3.46, 8.3, 22.46], [6.18, 0.2, 22.56], [3.45, 1.1, 21.24], [5.94, 7.81, 21.06], [4.69, 9.36, 21.35], [0.78, 7.96, 21.16], [9.09, 1.39, 21.03]], "relaxed_positions_A": [[9.42, 1.65, 7.14], [1.57, 3.29, 7.85], [9.42, 3.3, 8.79], [1.57, 1.65, 9.69], [3.14, 3.3, 10.59], [1.57, 0.0, 11.54], [3.14, 1.65, 12.27], [1.57, 3.3, 14.1], [9.42, 1.65, 14.87], [1.57, 1.65, 15.83], [9.42, 9.89, 16.74], [1.58, 1.63, 17.68], [3.17, 1.64, 18.6], [1.6, -0.0, 19.38], [9.42, 4.95, 7.14], [1.57, 6.59, 7.85], [9.42, 6.59, 8.79], [1.57, 4.95, 9.69], [3.14, 6.6, 10.59], [1.57, 3.3, 11.54], [3.14, 4.95, 12.27], [1.57, 6.6, 14.1], [9.42, 4.94, 14.85], [1.57, 4.94, 15.81], [9.41, 3.3, 16.74], [1.57, 4.95, 17.64], [3.14, 4.95, 18.58], [1.59, 3.33, 19.3], [9.42, 8.24, 7.14], [1.57, 9.89, 7.85], [9.42, 9.89, 8.79], [1.57, 8.24, 9.69], [3.14, 9.89, 10.59], [1.57, 6.6, 11.54], [3.14, 8.25, 12.27], [1.57, 9.89, 14.1], [9.42, 8.25, 14.85], [1.57, 8.25, 15.8], [9.43, 6.6, 16.73], [1.58, 8.26, 17.62], [3.15, 8.26, 18.47], [1.63, 6.61, 19.31], [3.14, 1.65, 7.14], [4.71, 3.29, 7.85], [3.14, 3.3, 8.79], [4.71, 1.65, 9.69], [6.28, 3.3, 10.59], [4.71, 0.0, 11.54], [6.28, 1.65, 12.27], [4.71, 3.3, 14.1], [3.14, 1.65, 14.85], [4.71, 1.65, 15.81], [3.15, 0.01, 16.7], [4.72, 1.65, 17.67], [6.27, 1.66, 18.6], [4.76, 9.85, 19.32], [3.14, 4.95, 7.14], [4.71, 6.59, 7.85], [3.14, 6.59, 8.79], [4.71, 4.95, 9.69], [6.28, 6.6, 10.59], [4.71, 3.3, 11.54], [6.28, 4.95, 12.27], [4.71, 6.6, 14.1], [3.14, 4.94, 14.84], [4.71, 4.94, 15.79], [3.14, 3.29, 16.72], [4.71, 4.93, 17.58], [6.28, 4.94, 18.47], [4.66, 3.35, 19.36], [3.14, 8.24, 7.14], [4.71, 9.89, 7.85], [3.14, 9.89, 8.79], [4.71, 8.24, 9.69], [6.28, 9.89, 10.59], [4.71, 6.6, 11.54], [6.28, 8.25, 12.27], [4.71, 9.89, 14.1], [3.14, 8.25, 14.84], [4.71, 8.25, 15.79], [3.13, 6.6, 16.67], [4.72, 8.26, 17.57], [6.29, 8.23, 18.59], [4.72, 6.61, 19.15], [6.28, 1.65, 7.14], [7.85, 3.29, 7.85], [6.28, 3.3, 8.79], [7.85, 1.65, 9.69], [9.42, 3.3, 10.59], [7.85, 0.0, 11.54], [9.42, 1.65, 12.27], [7.85, 3.3, 14.1], [6.29, 1.64, 14.86], [7.86, 1.65, 15.82], [6.29, 0.0, 16.71], [7.84, 1.64, 17.68], [9.41, 1.63, 18.62], [7.8, 9.83, 19.38], [6.28, 4.95, 7.14], [7.85, 6.59, 7.85], [6.28, 6.59, 8.79], [7.85, 4.95, 9.69], [9.42, 6.6, 10.59], [7.85, 3.3, 11.54], [9.42, 4.95, 12.27], [7.85, 6.6, 14.1], [6.28, 4.94, 14.84], [7.86, 4.94, 15.8], [6.28, 3.28, 16.7], [7.85, 4.95, 17.61], [9.43, 4.97, 18.58], [7.87, 3.33, 19.35], [6.28, 8.24, 7.14], [7.85, 9.89, 7.85], [6.28, 9.89, 8.79], [7.85, 8.24, 9.69], [9.42, 9.89, 10.59], [7.85, 6.6, 11.54], [9.42, 8.25, 12.27], [7.85, 9.89, 14.1], [6.29, 8.25, 14.84], [7.86, 8.25, 15.81], [6.29, 6.6, 16.67], [7.87, 8.24, 17.65], [0.01, 8.24, 18.59], [7.81, 6.59, 19.31], [3.7, 5.74, 33.24], [5.95, 2.8, 33.24], [0.11, 4.27, 33.26], [1.32, 2.75, 33.23], [8.32, 5.79, 33.22], [1.4, 5.17, 31.92], [8.25, 3.37, 31.92], [4.82, 6.74, 31.86], [0.12, 6.75, 31.86], [3.56, 3.41, 31.75], [6.09, 5.13, 31.76], [3.57, 5.9, 30.35], [6.08, 2.64, 30.35], [4.83, 4.27, 30.29], [1.31, 2.68, 30.31], [8.34, 5.86, 30.31], [3.59, 3.41, 28.82], [6.06, 5.13, 28.82], [0.12, 1.8, 28.83], [1.39, 5.13, 28.77], [8.27, 3.41, 28.77], [1.37, 2.66, 27.37], [8.29, 5.88, 27.37], [4.83, 4.27, 27.33], [0.12, 4.27, 27.31], [3.58, 5.88, 27.27], [6.08, 2.66, 27.27], [3.58, 3.41, 25.88], [6.1, 5.12, 25.82], [4.84, 6.76, 25.77], [1.36, 5.18, 25.84], [8.32, 3.4, 25.85], [3.7, 5.93, 24.23], [6.05, 2.67, 24.34], [0.15, 4.28, 24.41], [1.4, 2.63, 24.45], [8.26, 5.88, 24.21], [1.48, 5.18, 23.01], [8.3, 3.41, 22.96], [4.82, 1.73, 22.79], [0.18, 1.82, 23.0], [3.69, 3.41, 22.89], [6.25, 5.23, 22.36], [3.55, 5.48, 21.17], [6.22, 2.47, 21.37], [4.94, 4.06, 21.4], [1.46, 2.89, 21.79], [9.04, 5.24, 21.17], [3.7, 0.79, 33.24], [5.95, 7.75, 33.24], [0.11, 9.22, 33.26], [1.32, 7.7, 33.23], [8.32, 0.85, 33.22], [1.4, 0.22, 31.92], [8.25, 8.32, 31.92], [4.82, 1.8, 31.86], [0.12, 1.8, 31.86], [3.56, 8.36, 31.75], [6.09, 0.18, 31.76], [3.57, 0.95, 30.35], [6.08, 7.59, 30.35], [4.83, 9.22, 30.29], [1.31, 7.63, 30.31], [8.34, 0.92, 30.31], [3.59, 8.36, 28.82], [6.06, 0.18, 28.82], [0.12, 6.74, 28.83], [1.39, 0.18, 28.77], [8.27, 8.36, 28.77], [1.37, 7.61, 27.37], [8.29, 0.93, 27.37], [4.83, 9.22, 27.33], [0.12, 9.22, 27.31], [3.58, 0.93, 27.27], [6.08, 7.61, 27.27], [3.55, 8.37, 25.83], [6.11, 0.17, 25.87], [4.83, 1.78, 25.79], [1.33, 0.15, 25.83], [8.31, 8.31, 25.79], [3.6, 0.86, 24.32], [5.98, 7.63, 24.2], [0.06, 9.2, 24.33], [1.38, 7.6, 24.21], [8.22, 0.93, 24.24], [1.35, 0.14, 22.93], [8.18, 8.32, 22.84], [4.81, 6.74, 22.64], [0.07, 6.7, 22.78], [3.32, 8.17, 22.3], [6.12, 0.17, 22.65], [3.41, 1.09, 21.29], [5.97, 7.82, 21.1], [4.67, 9.33, 21.4], [0.53, 8.0, 21.16], [9.03, 1.32, 21.11]], "largest_force_eV_per_A": 0.075}, "run_times": ["structure search with the learned potential PET-MAD and D3 (222 atoms): 405 s on 16 vCPUs (AMD EPYC).", "r²SCAN+rVV10 relaxation of a slab in our DFT code, 3 runs (96 to 222 atoms): 178 to 1,602 s each on 16 vCPUs (Intel Xeon).", "r²SCAN+rVV10 single point of a slab in our DFT code (222 atoms): 254 s on 60 vCPUs (AMD EPYC).", "r²SCAN+rVV10 single point of a slab in our DFT code, 2 runs (96 to 126 atoms): 132 to 186 s each on 16 vCPUs (Intel Xeon)."]}